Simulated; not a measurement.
{"formula": "ScZrCu", "space_group": "C2/m", "property": "Bader charges", "method": {"name": "r²SCAN, with Bader's analysis of the density", "program": "our DFT code", "known_error": "In our tests on over 100 crystals, our DFT code's and VASP's mean charges of an element differed by 0.01 e in the median, and by about 0.3 e at most, in perchlorates, where our DFT code's match a calculation with all the electrons."}, "notes": ["A Bader charge is not an oxidation state: in a salt it's usually smaller, and in an alloy it also counts how the atoms share the space.", "Our own script averages the atoms' charges, and gives any maximum of the density on a bond between two like atoms of a non-metal or metalloid to those atoms.", "Electrons between the atoms, as in an electride, count as an atom's unless the density has a maximum there."], "caution": "The crystal's structure or ground state is in some doubt; see the notes after the results.", "structure": {"cell": {"a": 11.735, "b": 3.192, "c": 6.403, "beta": 104.43}, "sites": [["Sc", "4i", 0.1406, 0, 0.0707], ["Zr", "4i", 0.1603, 0, 0.5869], ["Cu", "4i", 0.4922, 0, 0.7214]], "relaxed_in": "r²SCAN", "starting_structure": "a calculated one from the Alexandria database"}, "values": {"mean_charges_e": {"Sc": 1.22, "Zr": 0.2, "Cu": -1.42}, "mean_basin_volumes_Å3": {"Sc": 13.8, "Zr": 22.5, "Cu": 21.8}}, "ground_state": {"method": "r²SCAN", "program": "our DFT code", "energy_above_hull_meV_per_atom": 61, "magnetic_order": "ferromagnetic", "kind_of_order_is_decided_in_this_method": false}, "notes_on_the_results": {"notes": ["The remaining notes are on the crystal's structure and ground state.", "The magnetic order is undecided, since a rougher run with opposed spins, which are slight within the atomic spheres, ended near or below parallel spins and wasn't followed up. DFT often gives a metal weak moments that the real one lacks, so this one's may not be real."]}, "run_times": {"this_property": ["Our DFT code, r²SCAN single point with Bader charges (6 atoms, 960 k-points, spin-polarised): 34 s on 16 vCPUs (AMD EPYC)."]}}